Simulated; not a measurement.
{"formula": "Y2AgIn", "space_group": "P4/mmm", "property": "relaxed structure and formation energy", "method": {"name": "r²SCAN", "program": "dft", "known_error": "On alloys and other crystals with few anions or none in our tests, it missed measured formation enthalpies by 0.05 eV per atom and volumes by 1.5% on average. Its competing phases and elements may have used any of our builds. Put on one zero, their energies agreed within 0.13 meV per atom in nine of ten, but about one magnetic run in fifty ended in another state."}, "notes": ["A learned potential took the relaxation's first steps, and DFT finished it. No distortion of lower symmetry was looked for, except any that an order of spins or orbitals brings, so the crystal may be unstable against one.", "The hull is built from a list of measured and predicted phases of these elements, in the same method. Most of those were relaxed by a learned potential and then loosely by DFT, which in a few left the potential's cell as it was.", "In our tests the cohesive energies of 22 transition metals missed by 0.4 eV per atom on average, and a compound carries its elements' errors in proportion.", "The states at the Fermi level are averaged over about 0.1 eV.", "The formation energy is relative to hcp Y (ferromagnetic in r²SCAN, unlike the real metal; the moments lower that metal by about 40 meV per Y atom), fcc Ag and tetragonal In."], "values": {"formation_energy_eV_per_atom": -0.483, "energy_above_hull_meV_per_atom": 12, "cohesive_energy_eV_per_atom": 3.86, "band_gap_eV": 0.0, "states_at_fermi_level_per_eV_per_atom": 0.63, "unenhanced_sommerfeld_coefficient_mJ_per_K2_per_mol_of_atoms": 1.48, "density_g_per_cm3": 6.58, "volume_Å3_per_atom": 25.26, "magnetic_order": "none", "dimensions_of_bonding": 3, "is_polar": false, "nearest_neighbours_Å": {"Y–Ag": 3.14, "Y–In": 3.26}, "neighbours": {"Y": "4 Ag at 3.14 Å, 4 In at 3.26 Å and 5 Y (1 at 3.60 and 4 at 3.65 Å)", "Ag": "8 Y at 3.14 Å and 4 Ag at 3.65 Å", "In": "8 Y at 3.26 Å and 4 In at 3.65 Å"}, "shortest_distances_of_other_pairs_Å": {"Ag–In": 3.8}, "lowest_mixture_of_other_formulas": [{"formula": "Y3In2", "space_group": "I4/mcm", "share_of_atoms": 0.625, "formation_energy_eV_per_atom": -0.592, "structure_is_by_analogy": true}, {"formula": "YAg2", "space_group": "I4/mmm", "share_of_atoms": 0.375, "formation_energy_eV_per_atom": -0.315, "structure_is_from": "the Materials Project"}], "energy_above_that_mixture_meV_per_atom": 5}, "structure": {"cell": {"a": 3.646, "c": 7.601}, "sites": [["Y", "2g", 0, 0, 0.2367], ["Ag", "1c", 0.5, 0.5, 0], ["In", "1d", 0.5, 0.5, 0.5]], "relaxed_in": "r²SCAN", "before_relaxation": {"source": "a calculated one from the Open Quantum Materials Database", "space_group": "P4/mmm", "cell": {"a": 3.643, "c": 7.635}, "sites": [["Y", "2g", 0, 0, 0.2366], ["Ag", "1c", 0.5, 0.5, 0], ["In", "1d", 0.5, 0.5, 0.5]]}}, "notes_on_the_results": {"notes": ["The crystal lies 12 meV per atom above another structure of this formula, one built by analogy with a form of Dy₂AgIn, in space group Fm-3m. That structure has a formation energy of −0.495 eV per atom and 25.5 Å³ per atom, and is listed with 4 atoms in its primitive cell. On its own mesh of k-points, that structure's gap is zero in r²SCAN.", "The relaxed crystal is itself among the listed phases, one built by analogy with a form of Tb₂AgIn.", "No lower state came from starting with parallel or opposed spins. The first, coarse run had moments, which died in the relaxation."]}, "run_times": {"relaxation_and_ground_state": ["The learned potential PET-MAD, first guess at the structure, which DFT may not use (4 atoms): 14 s on 4 vCPUs (AMD EPYC).", "r²SCAN single point, 11 runs: from 6 s (4 atoms, 392 k-points, light settings) to 16 s (8 atoms, 196 k-points, spin-polarised, light settings) on 4 vCPUs (AMD EPYC), summing to 1.9 min.", "r²SCAN relaxation, 2 runs (4 atoms, 384 k-points, spin-polarised, 5 steps): 23 to 25 s each on 4 vCPUs (AMD EPYC).", "r²SCAN relaxation (4 atoms, 1,944 k-points, 5 steps): 12 s on 16 vCPUs (AMD EPYC).", "r²SCAN single point with band energies (4 atoms, 432 k-points, bands at 205 k-points): 12 s on 4 vCPUs (AMD EPYC).", "Together these used 16 vCPU-minutes."]}}